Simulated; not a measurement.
{"series": "Loss of a proton from Ta(V) with n × malonate, at a net charge of 0", "what_changes": "the number of ligands, n", "about": "These values are gathered from the members' own records, and the series may have further members that aren't given here. A pair of members is compared in the methods that have both. The methods disagree on it if two put it in opposite orders, each by more than any stated margin, and it's otherwise too close to tell if one is within that margin. Signs are counted likewise. A percentage is null where the mean size is within the margin. Agreement between methods doesn't show that they're right.", "quantities": [{"quantity": "pKa, with 12 outer waters", "methods_and_checks": ["Single points in def2-TZVPD and SMD water, with any CCSD(T) in a local approximation (DLPNO) and near its basis limit, on B3LYP-D4's structures and vibrations of the lowest forms that a learned potential proposed, at 25 °C. Any CCSD(T) has ωB97M-V's outer waters. All methods share their arrangements, which scatter by about 6 kJ/mol a solute, so small differences between members may be chance. Against 183 pKa values of complexes and oxoacids that were measured, or follow from measured constants, ωB97M-V's values with 12 outer waters were 1.6 powers of ten off on average (26% of their mean size), with a mean error of −0.3. The other methods' average misses were: PBE0-D3(BJ) 2.2, r²SCAN-D4 2.6, CCSD(T) 2.1 (on 81). Between like-charged cases that differ only in the ion or the ligand, the 1548 changes were off by 55% of their measured mean size, and 90% of the 1221 of a power of ten or more had the right sign. Within one oxidation state, the 563 changes were off by 80% of their measured mean size, and 85% of the 362 of a power of ten or more had the right sign. The check of ωB97M-V, whose marks were 2 powers of ten, 50% and 85%, was missed. ", {"for": ["n = 1"], "about": "The local approximation can err more for a metal's oxo ions than for other species. On seven such reactions it was within 0.04 eV of canonical CCSD(T) for four, and off by 1.0, 2.2 and 2.3 powers of ten for the rest, the last being for HMnO₄'s pKa with no outer waters, which it puts at −2.0 against the canonical −4.3 (about 50% off)."}], "members": [{"member": "n = 1", "note": "[Ta(C₃H₂O₄)(OH)₃(H₂O)] ⇌ [TaO(C₃H₂O₄)(OH)₂(H₂O)]⁻ + H⁺.", "ωB97M-V": 2.1, "PBE0-D3(BJ)": 1.7, "r²SCAN-D4": 1.9}, {"member": "n = 2", "note": "[Ta(C₃H₂O₄)(C₃H₃O₄)(OH)₂(H₂O)] ⇌ [Ta(C₃H₂O₄)(C₃H₃O₄)(OH)₃]⁻ + H⁺.", "ωB97M-V": -1.6, "PBE0-D3(BJ)": -2.1, "r²SCAN-D4": -1.9}]}, {"quantity": "pKa, with no outer waters", "methods_and_checks": ["Single points in def2-TZVPD and SMD water, with any CCSD(T) in a local approximation (DLPNO) and near its basis limit, on B3LYP-D4's structures and vibrations of the lowest forms that a learned potential proposed, at 25 °C. Each species' form was chosen by ωB97M-V, allowing for outer waters, and so needn't be its lowest without them, or in another method. Against 184 pKa values of complexes and oxoacids that were measured, or follow from measured constants, ωB97M-V's values with no outer waters were 3.7 powers of ten off on average (61% of their mean size), with a mean error of −1.6. The other methods' average misses were: PBE0-D3(BJ) 3.7, r²SCAN-D4 3.6, LC-ωPBE-D3(BJ) 3.8, CCSD(T) 4.3 (on 98). Between like-charged cases that differ only in the ion or the ligand, the 1583 changes were off by 91% of their measured mean size, and 87% of the 1256 of a power of ten or more had the right sign. Within one oxidation state, the 564 changes were off by 118% of their measured mean size, and 85% of the 363 of a power of ten or more had the right sign. The check of ωB97M-V, whose marks were 2 powers of ten, 50% and 85%, was missed. ", {"for": ["n = 1"], "about": "The local approximation can err more for a metal's oxo ions than for other species. On seven such reactions it was within 0.04 eV of canonical CCSD(T) for four, and off by 1.0, 2.2 and 2.3 powers of ten for the rest, the last being for HMnO₄'s pKa with no outer waters, which it puts at −2.0 against the canonical −4.3 (about 50% off)."}], "members": [{"member": "n = 1", "note": "[Ta(C₃H₂O₄)(OH)₃(H₂O)] ⇌ [TaO(C₃H₂O₄)(OH)₂(H₂O)]⁻ + H⁺.", "ωB97M-V": 0.9, "PBE0-D3(BJ)": 3.6, "r²SCAN-D4": 3.0, "LC-ωPBE-D3(BJ)": 3.9}, {"member": "n = 2", "note": "[Ta(C₃H₂O₄)(C₃H₃O₄)(OH)₂(H₂O)] ⇌ [Ta(C₃H₂O₄)(C₃H₃O₄)(OH)₃]⁻ + H⁺.", "ωB97M-V": -5.7, "PBE0-D3(BJ)": -4.4, "r²SCAN-D4": -5.1, "LC-ωPBE-D3(BJ)": -4.1}]}]}